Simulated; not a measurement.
{"formula": "RhPtZn6", "space_group": "Fmmm", "property": "plasma frequency and Fermi velocity", "method": {"name": "r²SCAN", "program": "The DFT code and BoltzTraP2 26.3.1", "known_error": "In our tests on 28 metals, its plasma frequencies missed the measured ones by 13% in the median and were mostly too high, most of all in the magnets Fe and FeSn, at 1.7 and 2.6 times the measured."}, "notes": ["BoltzTraP2 interpolated the bands from 779 irreducible k-points. The sums over the Fermi surface are at 300 K, without spin–orbit coupling. The plasma frequency is Drude's, unscreened. All electrons are taken to have one mean free path λ, which isn't calculated. Correlations that make electrons heavier are left out."], "values": {"plasma_frequency_eV": 6.26, "rms_fermi_velocity_1e5_m_per_s": 8.08, "resistivity_times_mean_free_path_1e-16_ohm_m2": 10.7, "lowest_plasma_frequency_eV": 5.46, "highest_plasma_frequency_eV": 6.8, "resistivity_times_mean_free_path_along_best_axis_1e-16_ohm_m2": 9.23, "resistivity_times_mean_free_path_along_worst_axis_1e-16_ohm_m2": 14.1}, "structure": {"cell": {"a": 5.711, "b": 7.317, "c": 10.676}, "sites": [["Rh", "4a", 0, 0, 0], ["Pt", "4b", 0, 0, 0.5], ["Zn", "8i", 0, 0, 0.2478], ["Zn", "16j", 0.25, 0.25, 0.1212]], "relaxed_in": "r²SCAN", "starting_structure": "a calculated one from the Alexandria database"}, "ground_state": {"method": "r²SCAN", "program": "dft", "energy_above_hull_meV_per_atom": 98, "magnetic_order": "none"}, "notes_on_the_results": {"notes": ["The plasma frequency is 6.80 eV along b, 6.43 along c and 5.46 along a, with a root mean square of 6.26. On their own k-mesh, these sums have 0.32 states per eV and atom at the Fermi level.", "The resistivity times λ is 9.23 × 10⁻¹⁶ Ω m² along b, 9.97 along c and 14.1 along a, with a harmonic mean of 10.7."]}, "run_times": {"this_property": ["r²SCAN single point with band energies (8 atoms, 384 k-points, bands at 129 k-points): 25 s on 4 vCPUs (Intel Xeon).", "r²SCAN single point with band energies, 4 runs (8 atoms, 384 k-points): from 10 s (bands at 320 k-points) to 21 s (bands at 779 k-points) on 16 vCPUs (Intel Xeon), summing to 60 s.", "BoltzTraP2, band interpolation and Boltzmann transport, 3 runs (8 atoms, 5 bands): from 9 s (296 irreducible k-points) to 11 s (779 irreducible k-points) on 4 vCPUs (AMD EPYC), summing to 31 s.", "Together these used 20 vCPU-minutes."]}}